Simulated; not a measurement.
{"formula": "B2O3", "space_group": "C2/m", "property": "effective masses", "method": {"name": "r²SCAN+rVV10 without spin–orbit coupling or phonons, as the bare bands' conductivity masses, averaged over each edge's carriers at 300 K", "program": "The DFT code and BoltzTraP2 26.3.1", "known_error": "In our tests against HSE06 with spin–orbit coupling, r²SCAN's mean masses were 8% off for the electrons of 12 semiconductors and 13% off for the holes of nine, which were mostly too light."}, "notes": ["A carrier's mass is the harmonic mean over directions.", "The distance to the next band is the least at one k-point, among the states within 0.1 eV of the edge.", "Values are capped at 50 mₑ. A heavier mass is only rough, and the interpolation's noise can make it far too light.", "Coordinates of k are in the reciprocal axes of the conventional cell.", "The remaining notes are on the crystal's structure and ground state.", "The gap in r²SCAN+rVV10 is typically 20 to 30% too narrow, by our tests."], "caution": "Some of these results are doubtful; see the notes after them.", "structure": {"cell": {"a": 10.559, "b": 2.396, "c": 7.39, "beta": 94.79}, "sites": [["B", "4i", 0.1355, 0, 0.3215], ["B", "4i", 0.3367, 0, 0.1619], ["O", "4i", 0.1291, 0, 0.9148], ["O", "4i", 0.2628, 0, 0.3039], ["O", "4i", 0.429, 0, 0.6685]], "relaxed_in": "r²SCAN+rVV10", "starting_structure": "a calculated one from the Alexandria database"}, "values": {"electron_mass_mₑ": 1.4, "electron_masses_by_direction_mₑ": {"along b": 0.51, "at 3° from the normal to the ab plane": 6.3, "at 3° from a": 13}, "electron_density_of_states_mass_mₑ": 4.3, "effective_density_of_conduction_states_at_300_K_per_cm3": 2.2e+20, "conduction_bottom_at": "near k = (0.05, 0.51, −0.48)", "distance_to_the_next_conduction_band_eV": 0.06, "hole_mass_mₑ": 1.8, "hole_masses_by_direction_mₑ": {"along b": 0.61, "along c": "over 50", "normal to the bc plane": "over 50"}, "hole_density_of_states_mass_mₑ": 11, "effective_density_of_valence_states_at_300_K_per_cm3": 9.5e+20, "valence_top_at": "zone-boundary point k = (1, 0, −0.5)", "distance_to_the_next_valence_band_eV": 0.02}, "ground_state": {"method": "r²SCAN+rVV10", "program": "dft", "energy_above_hull_meV_per_atom": 119, "magnetic_order": "none"}, "notes_on_the_results": {"notes": ["Holes, whose edge lies at the zone-boundary point k = (1, 0, −0.5): 0.61 mₑ along b, 210 along c and 5400 normal to the bc plane, with a harmonic mean of 1.84. Their density-of-states mass, with all bands and valleys, is 11.2 mₑ. At the edge's own wavevector, the next band lies 0.05 eV lower. Among the states within 0.1 eV of the edge, that vertical distance falls to about 0.02 eV.", "HSE06 puts the valence top at zone-boundary point k = (0, 0, 0.5), so the holes' masses may differ from these.", "The remaining notes are on the crystal's structure and ground state.", "The crystal lies 119 meV per atom above another structure of this formula, a measured one (COD 2105403) in space group Cmc2_1, whose strongest bonds, judged by their lengths, form a three-dimensional network."]}, "run_times": {"this_property": ["r²SCAN+rVV10 single point with band energies, 5 runs (10 atoms, 120 k-points): from 5 s (bands at 148 k-points) to 7 s (bands at 320 k-points) on 16 vCPUs (Intel Xeon), summing to 29 s.", "r²SCAN+rVV10 single point with band energies (10 atoms, 120 k-points, bands at 2 k-points): 7 s on 4 vCPUs (Intel Xeon).", "BoltzTraP2, band interpolation and Boltzmann transport (10 atoms, 4 bands, 649 irreducible k-points): 10 s on 4 vCPUs (AMD EPYC).", "Together these used 8.9 vCPU-minutes."]}}